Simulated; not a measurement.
{"material": "amorphous SiO₂/largely crystalline HfO₂ with an oxide layer of 75% Ge and 25% Dy", "family": "dipole layers between amorphous silica and largely crystalline hafnia", "design": {"dopant": "Dy", "codopant": "Ge", "share": 75}, "added_cations_1e14_per_cm2": {"Dy": 1.81, "Ge": 5.44}, "method": "Learned potentials made this structure. NEP89 quenched the two films, and PET-MAD relaxed them, and then, with every mass set to 25 u, melted the middle of the stack at 5000 K, held it at 3200 K for 4.5 ps, cooled it to 1400 K in 9 ps and then to 100 K, and relaxed it. r²SCAN in our DFT code at 500 eV (PAW, Γ point, dipole correction) then relaxed it for up to 12 steps, towards 0.12 eV/Å. Atoms tagged 0 stayed where the potentials put them, and those tagged 2 moved as one body. The undoped stacks' and crystalline oxides' values were calculated beforehand in our DFT code, with the same PAW files. A threshold shift is the vacuum step of a blank, which is the same stack with a layer of HfO₂, less this stack's. The learned potential is poor for open 4f shells, so it melted Y in place of Dy, and only the DFT relaxation tells the two apart. There Dy is trivalent, with its 4f electrons held in the core, so their levels are left out of the gap.", "check_against_measurements": "This method missed its check: for six elements, differences between mean shifts were 0.32 V off, where 0.25 was allowed and predicting no change gives 0.44. That supports a large change's direction, and not its size. The other quantities are unchecked. Measured with Dy alone, in other stacks: about −0.25 V from a 1 nm cap, of which an unknown share reached the interface (Van Elshocht et al., Journal of Vacuum Science and Technology B 27, 209, 2009). No measured shift was compared for Ge.", "limits": "There is no silicon channel, gate metal or fixed charge, and the layer was put at the interface by hand. The potentials have no explicit long-range electrostatics. PET-MAD's energies favour large dipoles more than r²SCAN's do, so it probably exaggerates differences between layers. The slab's free faces can set its gap. The melt's height is fixed by an assumed volume for each oxide, which the added thickness mostly repeats.", "note": "This is one small glass. Its step scatters from glass to glass by 0.6 to 1.2 V, depending on the layer, so only the mean of many is a prediction. A state's shares are as our DFT code divides it among the atoms, and another division would give other shares.", "caution": "Some of these results are doubtful; see the notes after them.", "zero_of_the_shifts": "The blank only adds HfO₂ to HfO₂, which should shift nothing, yet its vacuum step lies 0.26 ± 0.05 V from that of the stack with no layer, for an unknown cause. So the zero of these shifts is unsure by about that much, and those from the blank were mostly more negative than the measured ones. This layer's mean shift is negative from the blank and positive from the stack with no layer, so the calculation doesn't show which way it moves a threshold.", "threshold_shift_of_all_cells_V": {"mean": -0.14, "standard_error": 0.072, "cells": 127, "mean_from_the_stack_with_no_layer": 0.128}, "r2SCAN": {"vacuum_step_hafnia_less_silica_eV": -1.93, "slab_gap_eV": 3.893, "highest_filled_state_shares": {"Si": 0.04, "O": 0.95, "Hf": 0.0, "Dy": 0.0, "Ge": 0.0}, "lowest_empty_state_shares": {"Si": 0.0, "O": 0.56, "Hf": 0.29, "Dy": 0.01, "Ge": 0.14}, "threshold_shift_V": 0.151, "largest_force_left_eV_per_angstrom": 0.069, "dopants": {"Dy": {"effective_coordination_number": 6.19, "oxygen_bond_angstrom": 2.297, "share_of_its_oxygens_on_Si": 0.25, "share_of_its_oxygens_on_Hf": 0.75}, "Ge": {"effective_coordination_number": 3.97, "oxygen_bond_angstrom": 1.753, "share_of_its_oxygens_on_Si": 0.27, "share_of_its_oxygens_on_Hf": 0.68}}, "Si_O_Si_bridges": 44, "oxygens_on_one_Si": 9, "O_O_bonds": 0}, "structure_from_the_learned_potentials": {"cell_angstrom": [10.5, 10.5, 29.0], "elements": "Si O O Si O O O O O O O O O O Si O O O O Si O Si O Si O O O Si O O Si O Si Si O O O O O Si O O Si Si Si Si Si O O O O O O Si Si O O O Si Si Si Si O O O O O O Si Si O O O O O Hf O O Hf Hf O O O Hf Hf O Hf O Hf O O Hf O O O O O O O O O O Hf Hf O Hf O Hf Hf Hf O O Hf O O O O O O O O Hf O O O O O O Hf O O Hf O Hf Hf O Hf O Hf Hf Hf O O O Dy Ge O Dy O O O O O O O O Ge Ge O O O O Ge Ge Ge O O", "tags": "01100000110010110111111101010010011001101110101111100110110000110000011012222112121222122211122222122121112111112111221112112121122211112221212211111111111111111111111", "positions_angstrom": [[5.218, 5.362, 7.86], [1.655, 6.782, 11.111], [7.942, 3.894, 9.063], [4.324, 3.213, 5.971], [1.137, 1.319, 5.787], [6.629, 0.207, 5.989], [0.399, 10.289, 7.941], [4.559, 6.758, 7.301], [10.22, 3.084, 8.98], [4.258, 3.72, 11.454], [2.836, 3.386, 5.329], [2.194, 7.564, 6.517], [0.939, 8.632, 9.852], [7.838, 1.337, 8.107], [1.307, 2.919, 9.214], [9.98, 5.485, 10.04], [4.456, 1.588, 6.1], [8.942, 9.26, 9.459], [7.491, 9.517, 11.663], [8.688, 1.662, 11.909], [5.192, 5.349, 9.469], [4.435, 9.799, 9.29], [3.795, 0.31, 10.349], [5.458, 4.058, 10.429], [0.028, 6.51, 5.368], [5.302, 9.347, 12.812], [10.154, 7.907, 7.522], [1.098, 8.334, 11.492], [5.563, 3.87, 5.095], [4.366, 4.037, 7.394], [4.059, 2.675, 12.706], [4.326, 9.26, 6.148], [7.028, 4.199, 5.797], [9.422, 4.489, 8.861], [9.687, 0.436, 11.506], [3.38, 8.829, 8.513], [7.637, 2.713, 6.005], [5.456, 8.839, 10.114], [5.342, 1.754, 12.9], [1.472, 2.885, 6.066], [7.761, 9.279, 14.525], [9.853, 8.39, 11.772], [6.075, 8.675, 11.585], [0.607, 7.782, 6.199], [0.889, 5.383, 10.921], [0.201, 0.11, 6.32], [8.977, 9.558, 11.036], [6.726, 4.51, 11.367], [9.449, 3.079, 11.935], [7.997, 1.341, 13.306], [1.835, 9.82, 11.743], [1.792, 2.91, 7.657], [9.182, 0.542, 6.008], [6.869, 5.708, 12.422], [7.352, 2.382, 9.258], [9.522, 5.233, 7.418], [5.78, 2.777, 9.475], [1.604, 1.578, 10.051], [10.381, 8.952, 8.754], [7.81, 1.194, 6.505], [5.103, 0.162, 6.541], [3.623, 8.076, 7.088], [3.828, 3.578, 14.074], [7.686, 1.684, 10.656], [5.194, 0.178, 8.149], [0.514, 9.245, 5.484], [6.644, 5.122, 7.092], [0.252, 3.848, 5.592], [9.777, 5.136, 5.831], [2.443, 0.699, 11.15], [1.747, 4.242, 10.108], [8.309, 4.967, 5.109], [5.691, 1.473, 18.541], [5.487, 8.451, 22.08], [5.488, 5.732, 21.896], [1.99, 6.986, 23.478], [1.989, 5.733, 21.896], [5.358, 7.043, 18.265], [9.017, 7.973, 19.934], [5.485, 1.731, 23.469], [8.081, 4.063, 17.397], [3.735, 0.438, 23.834], [0.908, 0.33, 17.396], [7.236, 9.568, 22.366], [0.237, 4.324, 22.384], [1.984, 3.206, 22.087], [2.237, 9.482, 16.908], [7.233, 2.878, 23.903], [8.984, 1.731, 23.472], [8.986, 3.209, 22.091], [0.449, 4.108, 20.224], [3.907, 5.506, 17.814], [7.156, 8.887, 20.209], [7.236, 8.132, 23.9], [1.98, 0.482, 21.883], [8.991, 5.737, 21.902], [8.983, 0.484, 21.883], [1.989, 8.453, 22.08], [5.565, 0.807, 15.535], [0.234, 2.877, 23.905], [5.485, 0.48, 21.882], [5.392, 4.296, 18.245], [3.736, 4.321, 22.376], [0.108, 0.729, 19.079], [0.134, 9.494, 20.242], [5.411, 8.721, 19.208], [3.738, 8.134, 23.898], [1.971, 7.584, 20.059], [9.122, 4.392, 19.194], [10.229, 7.188, 17.086], [9.6, 2.417, 18.557], [0.152, 6.849, 19.925], [5.487, 6.984, 23.479], [2.76, 8.444, 15.365], [5.007, 5.687, 16.007], [7.357, 3.908, 20.186], [7.233, 0.436, 23.839], [3.74, 5.689, 23.851], [10.302, 8.907, 15.812], [8.505, 1.0, 16.328], [3.662, 8.924, 20.179], [3.738, 9.569, 22.362], [8.455, 7.135, 16.089], [3.708, 3.557, 20.337], [7.238, 5.69, 23.856], [9.277, 8.815, 18.146], [8.988, 8.455, 22.088], [1.598, 7.998, 17.985], [9.238, 2.788, 16.372], [5.487, 3.205, 22.084], [0.245, 5.69, 23.859], [1.983, 1.731, 23.47], [0.526, 6.523, 15.237], [5.606, 3.053, 19.704], [6.366, 0.287, 13.738], [3.285, 6.281, 13.666], [0.238, 9.571, 22.364], [0.232, 0.436, 23.839], [8.99, 6.988, 23.484], [8.415, 9.568, 16.363], [7.236, 4.323, 22.381], [1.679, 1.643, 19.653], [3.734, 2.878, 23.9], [0.242, 8.134, 23.898], [6.965, 5.886, 17.048], [4.413, 5.194, 14.425], [6.02, 5.375, 13.735], [9.449, 7.778, 13.96], [2.583, 5.358, 16.226], [0.018, 5.154, 17.587], [9.095, 3.855, 14.678], [8.457, 5.81, 12.9], [1.098, 7.997, 13.209], [0.729, 2.889, 16.096], [4.06, 9.954, 17.673], [2.773, 1.727, 12.38], [2.01, 7.167, 14.444], [5.502, 0.393, 17.177], [6.607, 9.552, 17.555], [6.468, 7.124, 11.796], [0.538, 5.045, 12.52], [3.088, 6.18, 19.447], [2.005, 3.308, 19.868], [9.543, 4.353, 13.098], [1.369, 4.282, 16.828], [2.449, 3.841, 18.188], [8.394, 6.331, 18.801]]}, "structure_after_r2SCAN": {"cell_angstrom": [10.5, 10.5, 29.0], "elements": "Si O O Si O O O O O O O O O O Si O O O O Si O Si O Si O O O Si O O Si O Si Si O O O O O Si O O Si Si Si Si Si O O O O O O Si Si O O O Si Si Si Si O O O O O O Si Si O O O O O Hf O O Hf Hf O O O Hf Hf O Hf O Hf O O Hf O O O O O O O O O O Hf Hf O Hf O Hf Hf Hf O O Hf O O O O O O O O Hf O O O O O O Hf O O Hf O Hf Hf O Hf O Hf Hf Hf O O O Dy Ge O Dy O O O O O O O O Ge Ge O O O O Ge Ge Ge O O", "tags": "01100000110010110111111101010010011001101110101111100110110000110000011012222112121222122211122222122121112111112111221112112121122211112221212211111111111111111111111", "positions_angstrom": [[5.218, 5.362, 7.86], [1.7, 6.727, 11.051], [7.96, 3.882, 9.057], [4.324, 3.213, 5.971], [1.137, 1.319, 5.787], [6.629, 0.207, 5.989], [0.399, 10.289, 7.941], [4.559, 6.758, 7.301], [10.23, 3.047, 8.983], [4.328, 3.594, 11.472], [2.836, 3.386, 5.329], [2.194, 7.564, 6.517], [0.94, 8.603, 9.843], [7.838, 1.337, 8.107], [1.318, 2.862, 9.212], [10.017, 5.436, 10.041], [4.456, 1.588, 6.1], [8.946, 9.215, 9.484], [7.512, 9.484, 11.682], [8.745, 1.594, 11.913], [5.192, 5.296, 9.478], [4.468, 9.769, 9.285], [3.832, 0.251, 10.371], [5.482, 3.993, 10.419], [0.028, 6.51, 5.368], [5.379, 9.108, 12.833], [10.154, 7.907, 7.522], [1.14, 8.266, 11.47], [5.563, 3.87, 5.095], [4.366, 4.037, 7.394], [4.152, 2.507, 12.694], [4.326, 9.26, 6.148], [7.028, 4.199, 5.797], [9.444, 4.46, 8.848], [9.728, 0.358, 11.515], [3.38, 8.829, 8.513], [7.637, 2.713, 6.005], [5.501, 8.791, 10.086], [5.383, 1.501, 12.842], [1.472, 2.885, 6.066], [7.949, 9.104, 14.507], [9.895, 8.311, 11.792], [6.139, 8.554, 11.541], [0.607, 7.782, 6.199], [0.932, 5.325, 10.902], [0.201, 0.11, 6.32], [9.014, 9.484, 11.065], [6.77, 4.408, 11.348], [9.569, 2.975, 11.959], [8.05, 1.269, 13.312], [1.866, 9.75, 11.742], [1.792, 2.91, 7.657], [9.182, 0.542, 6.008], [6.968, 5.623, 12.366], [7.388, 2.367, 9.266], [9.522, 5.233, 7.418], [5.81, 2.724, 9.46], [1.626, 1.514, 10.042], [10.381, 8.952, 8.754], [7.81, 1.194, 6.505], [5.103, 0.162, 6.541], [3.623, 8.076, 7.088], [4.034, 3.382, 14.093], [7.746, 1.672, 10.663], [5.194, 0.178, 8.149], [0.514, 9.245, 5.484], [6.644, 5.122, 7.092], [0.252, 3.848, 5.592], [9.777, 5.136, 5.831], [2.463, 0.634, 11.144], [1.78, 4.167, 10.118], [8.309, 4.967, 5.109], [5.846, 1.245, 18.517], [5.706, 8.14, 22.075], [5.707, 5.421, 21.89], [2.209, 6.675, 23.472], [2.208, 5.422, 21.89], [5.541, 6.829, 18.237], [9.21, 7.708, 19.914], [5.704, 1.42, 23.464], [8.265, 3.824, 17.417], [3.954, 0.127, 23.828], [1.072, 0.108, 17.405], [7.455, 9.257, 22.361], [0.456, 4.012, 22.378], [2.203, 2.895, 22.082], [2.39, 9.277, 16.824], [7.452, 2.567, 23.898], [9.203, 1.42, 23.466], [9.205, 2.898, 22.085], [0.661, 3.849, 20.212], [4.094, 5.281, 17.798], [7.364, 8.637, 20.196], [7.455, 7.821, 23.894], [2.199, 0.171, 21.877], [9.21, 5.426, 21.896], [9.202, 0.173, 21.877], [2.208, 8.142, 22.074], [5.738, 0.576, 15.509], [0.453, 2.566, 23.899], [5.704, 0.169, 21.876], [5.595, 4.096, 18.267], [3.955, 4.01, 22.37], [0.303, 0.489, 19.09], [0.368, 9.203, 20.23], [5.618, 8.5, 19.18], [3.957, 7.823, 23.893], [2.148, 7.379, 20.003], [9.317, 4.152, 19.194], [10.431, 6.961, 17.062], [9.827, 2.185, 18.542], [0.35, 6.578, 19.837], [5.706, 6.673, 23.473], [2.916, 8.218, 15.303], [5.187, 5.437, 15.996], [7.573, 3.617, 20.191], [7.452, 0.125, 23.833], [3.959, 5.378, 23.845], [10.491, 8.7, 15.813], [8.704, 0.783, 16.32], [3.88, 8.672, 20.165], [3.956, 9.258, 22.357], [8.638, 6.93, 16.098], [3.91, 3.309, 20.318], [7.457, 5.378, 23.851], [9.453, 8.569, 18.14], [9.207, 8.144, 22.083], [1.805, 7.8, 17.937], [9.427, 2.573, 16.365], [5.706, 2.894, 22.079], [0.464, 5.379, 23.854], [2.202, 1.42, 23.465], [0.679, 6.326, 15.191], [5.806, 2.82, 19.683], [6.481, 0.087, 13.681], [3.371, 6.044, 13.616], [0.457, 9.26, 22.359], [0.451, 0.125, 23.834], [9.209, 6.677, 23.479], [8.6, 9.352, 16.355], [7.455, 4.012, 22.376], [1.886, 1.381, 19.663], [3.953, 2.567, 23.894], [0.46, 7.823, 23.892], [7.154, 5.651, 17.044], [4.542, 5.026, 14.412], [6.097, 5.373, 13.678], [9.575, 7.584, 13.952], [2.75, 5.151, 16.219], [0.199, 4.907, 17.548], [9.268, 3.736, 14.714], [8.539, 5.669, 12.905], [1.194, 7.872, 13.18], [0.914, 2.651, 16.062], [4.216, 9.715, 17.628], [2.805, 1.646, 12.385], [2.126, 6.987, 14.36], [5.656, 0.166, 17.152], [6.789, 9.351, 17.55], [6.661, 7.032, 11.664], [0.603, 5.001, 12.511], [3.248, 5.955, 19.417], [2.212, 3.057, 19.833], [9.653, 4.241, 13.12], [1.561, 4.041, 16.798], [2.646, 3.585, 18.158], [8.545, 6.075, 18.82]]}, "notes_on_the_results": {"known_limit": "Where our DFT code holds a lanthanide's 4f shell in the core, it uses pslibrary's PAW files with an added f projector. That projector was set by agreement with VASP, so a repeat in VASP isn't wholly independent. "}, "run_times": ["melt and quench of 2 cells with the learned potential PET-MAD, 64 runs (167 atoms): 2,056 to 4,812 s each on 4 vCPUs (AMD EPYC, Intel Xeon).", "r²SCAN relaxation in our DFT code, 127 runs (167 atoms): 103 to 2,742 s each on 16 vCPUs (AMD EPYC, Intel Xeon).", "HSE06 single point in our DFT code, 4 runs (167 atoms): 572 to 2,752 s each on 16 vCPUs (AMD EPYC, Intel Xeon)."]}